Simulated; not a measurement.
{"formula": "BaPt2GaSn", "space_group": "P4/nmm", "property": "optical response and colour of a metal", "method": {"name": "r²SCAN", "program": "dft", "known_error": "In our tests on 21 metals, its reflectance near 633 nm missed the measured one by 4 percentage points in the median, but by 19 to 28 in copper, TiN and AuAl₂, and in an earlier test by 38 in VN."}, "notes": ["The spectrum is that of independent particles, without local fields or spin–orbit coupling. The free electrons' damping isn't calculated, but taken as 0.1 eV. The transitions between bands are smeared by 0.1 eV, and their lifetimes, which would smooth peaks and dips, are left out.", "A reflectance is a flat surface's at normal incidence, and the colour is that of its mirror reflection in daylight. They and ε are means over polarisations. The film is free-standing and has that mean ε, and the sunlight is AM1.5G. The sphere is far smaller than the wavelength, and a value for a range is a mean over photon energy.", "The lowest plasmon is taken as the first energy at which ε₁ rises through zero with an ε₂ under 2, or under 5 if that zero is sharp. The strongest peak of energy loss can lie far higher. Over 8 eV ε₁ often grazes zero, so the plasmon can be many eV wide, and another zero could have counted. Its energy hasn't been tested against measurement."], "values": {"unscreened_plasma_energy_of_free_electrons_eV": 3.96, "least_unscreened_plasma_energy_over_polarisations_eV": 2.83, "polarisation_of_plasmon_and_onset": "across c", "lowest_plasmon_eV": 11.72, "interband_onset_eV": null, "reflectance_percent": {"450 nm": 42, "550 nm": 57, "633 nm": 63, "650 nm": 64}, "permittivity_at_633_nm": {"ε1": -7.5, "ε2": 15}, "interband_ε2": {"0.5 eV": 84, "0.75 eV": 49, "1 eV": 36, "1.25 eV": 21, "1.5 eV": 17, "2 eV": 14, "3 eV": 8.8, "5 eV": 6.3}, "plasmonic_quality_−ε1/ε2_at_633_nm": 0.51, "colour_CIELAB": {"L*": 80, "a*": -1, "b*": 13, "C*": 13}, "sunlight_absorbed_by_an_opaque_piece_percent": 38, "daylight_through_a_10_nm_film_percent": 34, "width_of_hyperbolic_range_eV": 0.0, "absorption_of_a_small_sphere_in_water_um2_per_um3": {"400 to 700 nm": 26, "700 to 1350 nm": 6.0}, "mean_interband_ε2_from_800_to_2500_nm": 38}, "structure": {"origin_choice": 2, "cell": {"a": 4.675, "c": 10.451}, "sites": [["Ba", "2c", 0.25, 0.25, 0.2562], ["Pt", "2a", 0.75, 0.25, 0], ["Pt", "2c", 0.25, 0.25, 0.6077], ["Ga", "2b", 0.75, 0.25, 0.5], ["Sn", "2c", 0.25, 0.25, 0.8729]], "relaxed_in": "r²SCAN", "starting_structure": "a guess, made by putting other elements into a known structure and scaling its cell"}, "ground_state": {"method": "r²SCAN", "program": "dft", "energy_above_hull_meV_per_atom": 55, "magnetic_order": "none"}, "notes_on_the_results": {"notes": ["The free electrons' plasma energy is 3.96 eV (4.4 across c and 2.8 along c). The plasmon is given for light polarised across c, where the crystal conducts best. That polarisation's ε₁ first rises through zero at 1.62 eV, but with an ε₂ of 16 that is too damped to count as a plasmon. The lowest zero that is sharp, or has little loss, is the plasmon at 11.72 eV.", "Up to 8 eV, the mean ε₂ of the transitions between bands has a local peak of 6.8 at 5.1 eV. For light polarised across c, the ε₂ of the transitions between bands is already over 1 at 0.3 eV, the lowest energy that is looked at, so no onset is given. A clear window, in which it stays under 1 just above the plasmon, is looked for only where the plasmon lies under 5 eV.", "At 633 nm, by axis, ε is −6.3 + 18i across c and −9.8 + 7.7i along c. Depending on the polarisation, it reflects 60% across c and 71% along c, a contrast of 11 points.", "Between 0.5 and 5 eV, a small sphere of it in water absorbs with its most prominent peak at 2.62 eV, where its cross-section for each volume is 37 μm² per μm³ and ε is −2.2 + 4.6i for the polarisation that absorbs most. By 5 eV that cross-section has risen further, to 55. The sphere's plasmon needs ε₁ near −3.5 and a small ε₂.", "From 2.77 eV to 4.22 eV, ε₁ is negative for one polarisation and positive for another, and that is the widest of several such stretches. But to count as hyperbolic it has to be larger in size than ε₂ in both, and no such range is 0.05 eV wide. Within that stretch it comes nearest at 3.68 eV, where ε is −1.9 + 6.7i across c and 2.1 + 4.2i along c."]}, "run_times": {"this_property": ["r²SCAN single point with independent-particle optics (10 atoms, 294 k-points, 147-point k-mesh for the optics, 173 bands, k·p interpolation between the k-points): 81 s on 4 vCPUs (AMD EPYC)."]}}